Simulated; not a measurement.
{"formula": "CeRhIn", "space_group": "P-62m", "property": "Bader charges", "method": {"name": "r²SCAN, with Bader's analysis of the density", "program": "our DFT code", "known_error": "In our tests on over 100 crystals, our DFT code's and VASP's mean charges of an element differed by 0.01 e in the median, and by about 0.3 e at most, in perchlorates, where our DFT code's match a calculation with all the electrons."}, "notes": ["Sites are numbered by element in the order of the structure's list, and are given only where an element's atoms differ by 0.05 e or more.", "A Bader charge is not an oxidation state: in a salt it's usually smaller, and in an alloy it also counts how the atoms share the space.", "Our own script averages the atoms' charges, and gives any maximum of the density on a bond between two like atoms of a non-metal or metalloid to those atoms.", "Electrons between the atoms, as in an electride, count as an atom's unless the density has a maximum there.", "The remaining notes are on the crystal's structure and ground state.", "A real form can lie above another if it is made at high pressure or temperature. DFT can also misrank two forms, as r²SCAN puts rutile above anatase, and hcp Co above bcc.", "r²SCAN leaves the 4f electron of trivalent Ce at the Fermi level, which can make an insulator a metal. A partly filled 4f shell has several states in r²SCAN, and a calculation can end in one that is up to 0.1 eV per atom above the lowest.", "r²SCAN can give a metal moments that are too large, or that the real one lacks, and can choose the wrong order."], "caution": "The crystal's structure or ground state is in some doubt; see the notes after the results.", "values": {"mean_charges_e": {"Ce": 1.38, "Rh": -1.33, "In": -0.05}, "charges_of_unlike_sites_e": {"Rh1": -1.22, "Rh2": -1.38}, "mean_basin_volumes_Å3": {"Ce": 21.0, "Rh": 24.0, "In": 21.9}}, "structure": {"cell": {"a": 7.59, "c": 4.025}, "sites": [["Ce", "3f", 0.4135, 0, 0], ["Rh", "1a", 0, 0, 0], ["Rh", "2d", "1/3", "2/3", 0.5], ["In", "3g", 0.7523, 0, 0.5]], "relaxed_in": "r²SCAN", "starting_structure": "a calculated one from the Materials Project"}, "ground_state": {"method": "r²SCAN", "program": "our DFT code", "energy_above_hull_meV_per_atom": 34, "magnetic_order": "ferromagnetic", "kind_of_order_is_decided_in_this_method": false}, "notes_on_the_results": {"notes": ["The remaining notes are on the crystal's structure and ground state.", "The crystal lies 34 meV per atom above another structure of this formula, one built by analogy with a form of LuRhIn, in space group Pnma.", "The magnetic order is undecided, since the lowest states are too close to rank with confidence."]}, "run_times": {"this_property": ["Our DFT code, r²SCAN single point with Bader charges (9 atoms, 576 k-points, spin-polarised): 5.1 min on 4 vCPUs (AMD EPYC)."]}}